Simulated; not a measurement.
{"what": "the Al 2p and O 1s XPS lines at a defect", "defect": "Al in place of Ga", "passivant": "H", "place": "6.4 Å into the amorphous InGaZnO₄ from interface 1, amorphous InGaZnO₄ under amorphous SiO₂", "stack": "amorphous SiO₂ on amorphous InGaZnO₄ (model 2)", "model": "The clean cell has 245 atoms and is 11.0 × 11.0 Å in the plane. It repeats 14 Å of amorphous InGaZnO₄ and 13 Å of amorphous SiO₂, with no vacuum. The periodic stack has 14 Å of amorphous InGaZnO₄ and 13 Å of amorphous SiO₂, with two abrupt interfaces and no hydrogen. Both glasses were melted and quenched together, with walls to keep their cations from mixing, on the learned potential NEP89, and then annealed on the learned potential PET-MAD, while a restraint kept the layers from polarising along the normal. This one was chosen from 8 that r²SCAN relaxed, by their energies, gaps, built-in fields and odd coordinations. r²SCAN aged it by keeping whichever of 280 local disturbances lowered it, and relaxed its atoms and its period at a fixed area. It is one model of many possible local structures.", "method": "XPS binding energies by ΔSCF in VASP 6.6.1, with plane waves to 420 eV and PAW potentials, in the screened hybrid HSE06, the meta-GGA r²SCAN and the GGA PBEsol, each self-consistent. A binding energy is the total energy with one core electron taken from one atom, less the ground state's, with the atoms held. The valence electrons relax about the hole. The hole is spherical and has no spin, and the other core electrons are frozen, so there are no multiplets, spin–orbit splittings, satellites or widths. The structures were relaxed beforehand in our DFT code's HSE06. The runs have the one k-point (¼, ¼, ¼). The electron leaves the cell, and the hole's periodic images are removed by this study's own solution of Komsa and Pasquarello's model, with the layers' calculated optical permittivities. That leaves a lone hole at its nearest interface, with the thick layer on each side going on for ever, and with any layer of under 8.5 Å between them as it is. No layer has free carriers. The defect has the lowest form that a search found near its site, from starts that were built by rule or proposed by learned potentials. It's named as it was built, and its bonds show what it became. Only a few of the added and near atoms have a hole. Most near ones were picked for a bond to an added atom or for the largest change of their potential in our DFT code, so they aren't typical. Each charge has the spin that a search for lower electronic states found in our DFT code, and keeps it with the hole. Of the charges that stayed at the defect, those given are up to three that HSE06 has lowest as the Fermi level crosses the upper half of the gap of amorphous InGaZnO₄, with the one at its top, and the neutral one of a bare O vacancy. None under −4 was tried, and those over +4 only for some impurities and added protons. The defect's own images are removed by that model too, with static permittivities, and its cell is lined up with the clean stack at the far atoms. The PAW files are Al_GW, Ga_d, H, In_d, O, Si_GW and Zn. VASP's warning from BRMIX comes once, as a charged cell's run starts from neutral atoms' densities, and is harmless there. Where mixing didn't settle, a run went on by direct minimisation, and any error from FEXCP is that first try's.", "known_errors": "Against measurements, this study's HSE06 values (r²SCAN's at metals) were off on average by 0.32 eV (28.4%) in 55 shifts of atoms at interfaces or defects (with the right sign in 50 of the 51 of 0.3 eV or more), 0.33 eV (12.1%) in 16 shifts between layers (with the right sign in 16 of the 16 of 0.3 eV or more) and 0.42 eV (42% of a typical shift of 1 eV) in 38 lines counted from another element's or from a metal's Fermi level. Our marks are 25% with nine right signs in ten for each of the first two groups, and 0.5 eV for the third. By those, the first misses. Without GeO₂'s values, whose miss led us to change Ge's PAW file, the first group was 0.29 eV (26.6%) off, and the first misses. 49 more measured values have no calculated one. A measured peak's assignment to a bonding is itself often inferred, and some were measured on another shell, as Ga's and Ge's 3d. Of the shifts in the first two groups, O's 12 were 0.50 eV (32.1%) off. As a test of the frozen core, HSE06's shifts between gas molecules were set against all-electron ΔSCF in PySCF: Al 2p was, on average over 2 shifts, 0.15 eV (12%) off; O 1s was, on average over 15 shifts, 0.02 eV (1%) off. In r²SCAN, a cell of twice the area moved six shifts in three clean stacks by up to 0.04 eV (4% of a shift of 1 eV), and a 4 × 4 mesh of k-points by up to 0.01. A shift between two layers includes this model's interface dipole. Its error can only be judged from the band offsets, which have the functional's own error too. In our DFT code's HSE06 its barrier for holes from amorphous InGaZnO₄ into amorphous SiO₂, as a mean over its interfaces, is 0.48 eV (30%) under one laboratory's measurement. Over this study's defects the size checks average 0.02, 0.03 and 0.07 eV at charges 0, ±1 and ±2 (about 9, 3 and 6% of the initial-state changes), though far-reaching forms have none. At ±3 and ±4, where few have one, the correction for the defect's images averages 0.4 eV (25%). No higher charge has one, so those are the least sure. ", "notes": ["With the defect in charge +1, 5 bonds beyond the defect's own atoms have formed or broken, so the changes include a rearrangement of the stack."], "conventions": "A shift is positive where the binding energy is higher, and counts from a layer's mean line in the clean stack: O 1s from that of the amorphous InGaZnO₄. A mean line is that of the layer's regular inner atoms, with their mean initial state and the mean screening of up to three of them. A shift's initial-state part is that of the core's Kohn–Sham level in the ground state, and its final-state part is the rest, which comes from how the hole is screened. Each binding energy is calculated as a difference from the same line in a gas, and put on an absolute scale by the measured Al 2p at 79.33 eV in Al(C₅H₇O₂)₃ (as given in Schaaf, Lawrence Berkeley Laboratory preprint LBL-4176, 1975, on an old scale that is probably about 0.2 eV low) and O 1s at 539.9 eV in H₂O (as given in Huang, J. Chem. Theory Comput., 20, 7990, 2024). A shift uses no measured value. The valence edge of amorphous InGaZnO₄ is its bulk's, at the layer's middle in the clean stack, in each functional's own bands, and a crystal's includes spin–orbit coupling. Its distance from this cell's last filled level is our DFT code's, with r²SCAN's for PBEsol. A measurement from the Fermi level is higher by that level's height over the edge. An IAO charge is an atom's charge in our DFT code's intrinsic atomic orbitals, in HSE06, without the hole. Atoms keep their numbers in the clean stack. A depth counts from the plane that divides two layers, which an interface's own atoms can lie on either side of. Interface 1 is amorphous InGaZnO₄ under amorphous SiO₂. Interface 2 is amorphous InGaZnO₄ over amorphous SiO₂. Added atoms follow the last. A change is an atom's binding energy with the defect, less its own in the clean stack. Places in Å count from the defect's centre, with z across the layers.", "mean_lines_of_the_clean_stack": [{"line": "O 1s", "layer": "amorphous InGaZnO₄", "inner_atoms": 46, "of_which_a_hole_counts_in_the_mean": 3, "shift_eV": "the zero", "O 1s binding energy from the valence edge of amorphous InGaZnO₄, eV": {"HSE06": 527.93, "r²SCAN": 528.75, "PBEsol": 529.07}, "standard_deviation_of_their_initial_state_shifts_in_PBEsol_eV": 0.33, "slope_of_the_layer's_initial_state_shifts_along_z_in_PBEsol_eV_per_nm": -0.07, "part of the line that is screening by the other layers, in the continuum model, eV": 0.04}, {"line": "O 1s", "layer": "amorphous SiO₂", "inner_atoms": 34, "of_which_a_hole_counts_in_the_mean": 3, "shift_eV": {"HSE06": 1.82, "r²SCAN": 1.83, "PBEsol": 1.73}, "O 1s binding energy from the valence edge of amorphous InGaZnO₄, eV": {"HSE06": 529.75, "r²SCAN": 530.58, "PBEsol": 530.8}, "standard_deviation_of_their_initial_state_shifts_in_PBEsol_eV": 0.21, "slope_of_the_layer's_initial_state_shifts_along_z_in_PBEsol_eV_per_nm": -0.48, "part of the line that is screening by the other layers, in the continuum model, eV": -0.09}], "the_same_atoms_in_the_clean_stack": [{"atom": "O73", "place": "4.4 Å into the amorphous InGaZnO₄ from interface 2", "bonds_angstrom": {"Ga2": 1.836, "In25": 2.093, "Zn53": 2.176}, "bond_angles_degrees": [85, 127, 133], "iao_charge": -0.91, "O 1s shift, eV": {"HSE06": -0.39, "r²SCAN": -0.4, "PBEsol": -0.41}, "parts_of_PBEsol's_shift_eV": {"initial_state": -0.24, "final_state": -0.17}}, {"atom": "O214", "place": "5.2 Å into the amorphous InGaZnO₄ from interface 1", "bonds_angstrom": {"Ga1": 1.886, "Zn52": 1.964, "Zn57": 2.031, "In40": 2.318}, "iao_charge": -1.04, "O 1s shift, eV": {"HSE06": 0.23, "r²SCAN": 0.22, "PBEsol": 0.23}, "parts_of_PBEsol's_shift_eV": {"initial_state": 0.25, "final_state": -0.02}}], "with_the_defect": [{"charge": "+1", "net_spin_moment_mu_B": 0, "Fermi levels at which our DFT code's HSE06 has it lowest of the charges that stayed at the defect, in eV over the valence edge of amorphous InGaZnO₄ where that layer comes nearest, in a gap of 2.62 eV": [0.0, 2.62], "place": "6.3 Å into the amorphous InGaZnO₄ from interface 2", "new_bonds_angstrom": {"In40–O78": 2.3, "Zn53–O92": 2.15, "O73–H247": 1.01, "O80–Al246": 1.76, "O88–Al246": 1.74, "O110–Al246": 1.84, "O214–Al246": 1.76}, "broken_bonds_angstrom": {"In40–O214": 2.86, "Zn53–O73": 3.39, "Zn57–O88": 2.97}, "atoms_with_a_hole": [{"atom": "Al246", "which": "added", "place": "6.5 Å into the amorphous InGaZnO₄ from interface 1", "bonds_angstrom": {"O88": 1.737, "O80": 1.762, "O214": 1.765, "O110": 1.838}, "iao_charge": 1.2, "Al 2p binding energy from the valence edge of amorphous InGaZnO₄, eV": {"HSE06": 71.33, "r²SCAN": 72.1, "PBEsol": 72.35}}, {"atom": "O73", "which": "bonded to the added H", "place": "4.7 Å into the amorphous InGaZnO₄ from interface 2", "bonds_angstrom": {"H247": 1.006, "Ga2": 1.894, "In25": 2.19}, "bond_angles_degrees": [107, 109, 133], "iao_charge": -0.74, "O 1s shift, eV": {"HSE06": 1.41, "r²SCAN": 1.38, "PBEsol": 1.2}, "parts_of_PBEsol's_shift_eV": {"initial_state": 0.68, "final_state": 0.52}, "change_eV": {"HSE06": 1.8, "r²SCAN": 1.77, "PBEsol": 1.61}, "parts_of_PBEsol's_change_eV": {"initial_state": 0.92, "final_state": 0.69}}, {"atom": "O214", "which": "bonded to the added Al", "place": "5.5 Å into the amorphous InGaZnO₄ from interface 1", "bonds_angstrom": {"Al246": 1.765, "Zn57": 1.907, "Zn52": 1.95}, "bond_angles_degrees": [109, 111, 118], "iao_charge": -1.13, "O 1s shift, eV": {"HSE06": 0.27, "r²SCAN": 0.29, "PBEsol": 0.26}, "parts_of_PBEsol's_shift_eV": {"initial_state": -0.05, "final_state": 0.31}, "change_eV": {"HSE06": 0.04, "r²SCAN": 0.07, "PBEsol": 0.03}, "parts_of_PBEsol's_change_eV": {"initial_state": -0.3, "final_state": 0.33}}], "near_atoms_angstrom": {"O88": [-0.59, 0.78, -0.44], "H247": [0.15, -0.49, -1.21], "Al246": [-0.15, 0.49, 1.22], "O110": [1.63, 0.04, 1.18], "O73": [0.58, -1.33, -1.57], "O80": [-0.93, -0.9, 1.97], "Zn51": [-2.33, 0.37, -1.2], "In25": [2.04, -1.97, -0.08], "O214": [-0.75, 1.82, 2.21], "Ga3": [-1.46, -2.49, 0.97], "O133": [-2.62, -1.58, -0.17], "Ga4": [2.86, 1.17, 0.16], "O109": [0.35, -3.02, 0.8], "O208": [1.78, 2.68, 0.58], "O225": [-1.76, -0.66, -2.93], "Ga2": [-0.67, -2.27, -2.64], "Zn57": [-1.32, 3.24, 1.07], "Ga11": [2.39, -0.47, 2.95], "Zn52": [0.51, 2.24, 3.64]}, "PBEsol's initial-state changes of the near atoms' lines, with no hole, eV": {"O88 1s": -0.27, "O110 1s": -0.23, "O73 1s": 0.92, "O80 1s": -0.31, "Zn51 2p": 0.2, "In25 3d": 0.22, "O214 1s": -0.3, "Ga3 2p": 0.06, "O133 1s": 0.04, "Ga4 2p": 0.07, "O109 1s": 0.01, "O208 1s": 0.02, "O225 1s": 0.15, "Ga2 2p": 0.32, "Zn57 2p": 0.34, "Ga11 2p": 0.02, "Zn52 2p": 0.04}}], "agreement_of_the_functionals_on_the_changes": {"margin": 0.1, "all methods": {"on_each_atom's_sign": {"agree": 1, "disagree": 0, "too_close_to_tell": 1}, "on_each_pair's_order": {"agree": 1, "disagree": 0}}, "r²SCAN against HSE06": {"on_each_atom's_sign": {"agree": 1, "disagree": 0, "too_close_to_tell": 1}, "on_each_pair's_order": {"agree": 1, "disagree": 0}, "mean_difference": 0.0, "mean_absolute_difference_as_percent_of_the_mean_size": 3.3, "mean_absolute_difference_in_changes_between_atoms_as_percent_of_their_mean_size": 3.4}, "PBEsol against HSE06": {"on_each_atom's_sign": {"agree": 1, "disagree": 0, "too_close_to_tell": 1}, "on_each_pair's_order": {"agree": 1, "disagree": 0}, "mean_difference": -0.1, "mean_absolute_difference_as_percent_of_the_mean_size": 10.9, "mean_absolute_difference_in_changes_between_atoms_as_percent_of_their_mean_size": 10.2}}, "median minutes for one hole on 32 CPUs, with each functional starting from the last one's orbitals": {"PBEsol": 7.5, "r²SCAN": 6.1, "HSE06": 66.6}, "run_times": ["single points of the ground state in VASP, in PBEsol, then r²SCAN, then HSE06, 2 runs (245 to 246 atoms): 4,567 to 8,158 s each on 32 vCPUs (AMD EPYC).", "single points with a core hole in VASP, in PBEsol, then r²SCAN, then HSE06, 11 runs (245 to 246 atoms): 3,062 to 5,471 s each on 32 vCPUs (AMD EPYC, Intel Xeon)."]}